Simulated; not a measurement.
{"formula": "RuSe2", "space_group": "C2/m", "property": "Mössbauer parameters", "of": {"nucleus": "99Ru"}, "method": {"name": "r²SCAN+rVV10", "program": "dft", "known_error": "In our tests its isomer shifts missed 11 measured ones by 0.06 mm/s on average, of a range of 1.9."}, "notes": ["The parameters are for atoms at rest. Velocities are for the γ ray of 89.4 keV. The coupling is eQVzz, for the excited level's tabulated quadrupole moment Q of +231 mb (Stone, IAEA, INDC(NDS)-0833, 2021). A site's number counts its element's sites in the structure's order.", "The isomer shift is against Ru metal, from the density at the nucleus by a straight line that is fitted to the measured shifts of 11 sites. Four of those are complex ions, which we calculated in salts of our own choice. We haven't compared this nucleus's calculated couplings with measured ones."], "caution": "The crystal's structure or ground state is in some doubt; see the notes after the results.", "values": {"sites": {"Ru1": {"isomer_shift_mm_per_s": -0.45, "quadrupole_coupling_mm_per_s": 0.59, "Vzz_1e21_V_per_m2": 7.6, "asymmetry": 0.35, "Vzz_axis": "at 19° to its shortest bond (to Se)"}, "Ru2": {"isomer_shift_mm_per_s": -0.4, "quadrupole_coupling_mm_per_s": 0.64, "Vzz_1e21_V_per_m2": 8.26, "asymmetry": 0.43, "Vzz_axis": "towards a neighbouring Se"}}, "mean_isomer_shift_mm_per_s": -0.42}, "structure": {"cell": {"a": 11.501, "b": 7.142, "c": 8.058, "beta": 133.6}, "sites": [["Ru", "4g", 0, 0.2289, 0], ["Ru", "4i", 0.1979, 0, 0.974], ["Se", "4i", 0.0846, 0, 0.2974], ["Se", "4i", 0.5007, 0, 0.2007], ["Se", "8j", 0.2073, 0.2411, 0.7564]], "relaxed_in": "r²SCAN+rVV10", "starting_structure": "a calculated one from the Alexandria database"}, "ground_state": {"method": "r²SCAN+rVV10", "program": "dft", "energy_above_hull_meV_per_atom": 154, "magnetic_order": "none"}, "notes_on_the_results": {"notes": ["By Löwdin's projections, Ru1's d orbitals hold 7.21 electrons, and dxy + dx²−y² − (dxz + dyz)/2 − dz² is +0.26, with z along the axis of Vzz; Ru2's d orbitals hold 7.20 electrons, and dxy + dx²−y² − (dxz + dyz)/2 − dz² is +0.26, with z along the axis of Vzz. These counts move charge from anions to cations, so they compare only between sites with like neighbours, and to about 0.03 electron. A positive imbalance makes Vzz more positive, but uneven p orbitals, which aren't counted, often outweigh it.", "The remaining notes are on the crystal's structure and ground state.", "The crystal lies 154 meV per atom above another structure of this formula, a measured one (COD 9014395) in space group Pa-3.", "The ground state's bands, in r²SCAN+rVV10, touch or overlap only slightly, and that functional can close a real gap."]}, "run_times": {"this_property": ["r²SCAN+rVV10 single point with electric field gradients, 2 runs (12 atoms): 28 s (360 k-points) and 48 s (768 k-points) on 16 vCPUs (Intel Xeon).", "r²SCAN+rVV10 single point (12 atoms, 360 k-points): 41 s on 16 vCPUs (Intel Xeon).", "Together these used 31 vCPU-minutes."]}}